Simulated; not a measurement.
{"formula": "AgTaSe3", "space_group": "Cmcm", "property": "optical response and colour of a metal", "method": {"name": "r²SCAN", "program": "dft", "known_error": "In our tests on 21 metals, its reflectance near 633 nm missed the measured one by 4 percentage points in the median, but by 19 to 28 in copper, TiN and AuAl₂, and in an earlier test by 38 in VN."}, "notes": ["The spectrum is that of independent particles, without local fields or spin–orbit coupling. The free electrons' damping isn't calculated, but taken as 0.1 eV. The transitions between bands are smeared by 0.1 eV, and their lifetimes, which would smooth peaks and dips, are left out.", "A reflectance is a flat surface's at normal incidence, and the colour is that of its mirror reflection in daylight. They and ε are means over polarisations. The film is free-standing and has that mean ε, and the sunlight is AM1.5G. The sphere is far smaller than the wavelength, and a value for a range is a mean over photon energy.", "r²SCAN puts the filled d bands of Ag too high, so any transitions from them begin too low, in a true metal by some tenths of an eV.", "The remaining notes are on the crystal's structure and ground state.", "r²SCAN puts Cu's and Ag's filled d levels too high, so such a compound's gap is typically 0.6 to 1.1 eV too narrow, and can close."], "caution": "Some of these results are doubtful; see the notes after them.", "values": {"unscreened_plasma_energy_of_free_electrons_eV": null, "polarisation_of_plasmon_and_onset": "none, as they are those of the mean ε", "lowest_plasmon_eV": null, "interband_onset_eV": null, "reflectance_percent": {"450 nm": 41, "550 nm": 39, "633 nm": 38, "650 nm": 38}, "permittivity_at_633_nm": {"ε1": 16, "ε2": 6.7}, "interband_ε2": {"0.5 eV": 4.2, "0.75 eV": 4.0, "1 eV": 3.3, "1.25 eV": 3.5, "1.5 eV": 4.2, "2 eV": 7.1, "3 eV": 15, "5 eV": 12}, "colour_CIELAB": {"L*": 69, "a*": 1, "b*": -3, "C*": 3}, "sunlight_absorbed_by_an_opaque_piece_percent": 62, "daylight_through_a_10_nm_film_percent": 37, "width_of_hyperbolic_range_eV": 0.0, "absorption_of_a_small_sphere_in_water_um2_per_um3": {"400 to 700 nm": 5.9, "700 to 1350 nm": 1.6}, "mean_interband_ε2_from_800_to_2500_nm": 3.8}, "structure": {"cell": {"a": 3.541, "b": 14.707, "c": 8.212}, "sites": [["Ag", "4a", 0, 0, 0], ["Ta", "4c", 0, 0.2624, 0.25], ["Se", "4c", 0, 0.898, 0.25], ["Se", "8f", 0, 0.3288, 0.5696]], "relaxed_in": "r²SCAN", "starting_structure": "a guess, made by putting other elements into another crystal's structure, and relaxing or resizing it with learned potentials"}, "ground_state": {"method": "r²SCAN", "program": "dft", "energy_above_hull_meV_per_atom": 40, "magnetic_order": "none"}, "notes_on_the_results": {"notes": ["In this method it is a semimetal, whose few free carriers depend on how the Fermi level is smeared. Their plasma energy comes out about 0.5 eV (0.4 along a, 0.4 along b and 0.7 along c), which is too rough to count as a value, and the plasmon gets none either.", "Up to 8 eV, the mean ε₂ of the transitions between bands has local peaks of 4.6 at 0.6 eV and 17 at 3.3 eV. It is already over 1 at 0.3 eV, the lowest energy that is looked at, so no onset is given.", "At 633 nm, depending on the polarisation, it reflects 41% along a, 37% along b and 37% along c, a contrast of 3 points by the unrounded values.", "The absorption of a small sphere of it in water has no strong, clear peak between 0.5 and 5 eV, but rises to 40 μm² per μm³ by 5 eV. The sphere's plasmon needs ε₁ near −3.5 and a small ε₂.", "From 4.19 eV to 5.27 eV, ε₁ is negative for one polarisation and positive for another, and that is the widest of several such stretches. But to count as hyperbolic it has to be larger in size than ε₂ in both, and no such range is 0.05 eV wide. Within that stretch it comes nearest at 4.92 eV, where ε is 0.53 + 11i along a, 8.9 + 15i along b and −2.8 + 11i along c."]}, "run_times": {"this_property": ["r²SCAN single point with independent-particle optics (10 atoms, 270 k-points, 152 bands, k·p interpolation between the k-points): 2.0 min on 4 vCPUs (AMD EPYC)."]}}